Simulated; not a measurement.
{"formula": "VPd12Cu3", "space_group": "P4/mmm", "property": "Bader charges", "method": {"name": "r²SCAN, with Bader's analysis of the density", "program": "our DFT code", "known_error": "In our tests on over 100 crystals, our DFT code's and VASP's mean charges of an element differed by 0.01 e in the median, and by about 0.3 e at most, in perchlorates, where our DFT code's match a calculation with all the electrons."}, "notes": ["Sites are numbered by element in the order of the structure's list, and are given only where an element's atoms differ by 0.05 e or more.", "A Bader charge is not an oxidation state: in a salt it's usually smaller, and in an alloy it also counts how the atoms share the space.", "Our own script averages the atoms' charges, and gives any maximum of the density on a bond between two like atoms of a non-metal or metalloid to those atoms.", "Electrons between the atoms, as in an electride, count as an atom's unless the density has a maximum there.", "The remaining notes are on the crystal's structure and ground state.", "r²SCAN can give a metal moments that are too large, or that the real one lacks, and can choose the wrong order."], "structure": {"cell": {"a": 3.846, "c": 15.394}, "sites": [["V", "1a", 0, 0, 0], ["Pd", "1c", 0.5, 0.5, 0], ["Pd", "1d", 0.5, 0.5, 0.5], ["Pd", "2h", 0.5, 0.5, 0.2506], ["Pd", "4i", 0, 0.5, 0.1246], ["Pd", "4i", 0, 0.5, 0.376], ["Cu", "1b", 0, 0, 0.5], ["Cu", "2g", 0, 0, 0.2522]], "relaxed_in": "r²SCAN", "starting_structure": "a calculated one from the Alexandria database"}, "values": {"mean_charges_e": {"V": 1.31, "Pd": -0.18, "Cu": 0.3}, "charges_of_unlike_sites_e": {"Pd1": -0.37, "Pd2": -0.11, "Pd3": -0.12, "Pd4": -0.27, "Pd5": -0.11}, "mean_basin_volumes_Å3": {"V": 9.8, "Pd": 15.3, "Cu": 11.2}}, "ground_state": {"method": "r²SCAN", "program": "our DFT code", "energy_above_hull_meV_per_atom": 21, "magnetic_order": "antiferromagnetic"}, "run_times": {"this_property": ["Our DFT code, r²SCAN single point with Bader charges (32 atoms, 384 k-points, spin-polarised): 1.9 min on 16 vCPUs (AMD EPYC)."]}}